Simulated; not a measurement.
{"material": "amorphous Nb₀.₇Al₀.₃O₂.₂ on monolayer WSe₂", "family": "amorphous insulators on monolayer channels", "design": {"channel": "WSe2", "host": "Nb", "guest": "Al", "share": 0.3, "nitrogen": 0}, "what": "one periodic stack of amorphous Nb₀.₇Al₀.₃O₂.₂ and monolayer WSe₂, with two interfaces", "formula": "Al12Nb28W12H8O92Se24", "method": "A stack is periodic, with one perfect trigonal prismatic sheet of 12 formula units between the two faces of a film of the insulator. The film was melted and quenched alone by the learned potential PET-MAD, with every mass set to 25 u, and four hydrogens on each face, which extra anions balance (two H₂O in an oxide). Restraints kept it within 21 Å, the anions apart, and each hydrogen on an anion near its face. That potential, with D3's dispersion, laid the sheet on the film and set the stack's height. Then r²SCAN+rVV10 relaxed its atoms for up to about eight steps at Γ, and r²SCAN at one other k-point lined up the sheet and the film's middle by the potentials at their atoms. The insulator's edges are medians over 6 cells of the glass alone, which PET-MAD quenched and r²SCAN relaxed. They are from PBE0 with 1/ε∞ of exact exchange, in one snapshot of PET-MAD's zero-point and 300 K vibrations. The sheet is cut from the 2H crystal, as r²SCAN+rVV10 relaxes that. Its edges are the free sheet's in HSE06, each moved as spin–orbit coupling moves r²SCAN's. The code is our DFT code, but for the crystal, the spin–orbit shifts and the glass's ε∞, which are VASP's.", "check_against_measurements": {"summary": "This method failed its check, against 20 barriers for holes by photoemission on MoS₂ and WS₂ of one or more layers. A change of insulator was 1.31 eV off (root mean square), where 0.5 was allowed and predicting no change gives 1.28. The values were 1.0 eV off, and the worst, one each of TiO₂ and ZnO, 2.5 eV. Three changes of channel on silica were 0.95 eV off, against 0.57. Six conduction edges by internal photoemission were from 0.4 eV too low to 1.4 eV too high. These figures are from before hydrogen was tethered to the anions in the melt. The channel's gap, which the barrier for electrons subtracts, is unchecked, as are the density, the permittivity and the bonds.", "properties": {}}, "caveats": ["The barriers rest on the dipoles of the film's faces, which the potential and the assumed amount of hydrogen set, and the standard errors leave that out. The potential feels no long-range field, and nothing keeps a film unpolarised. So a stack's barriers are for the film's middle, between faces whose own can differ by 2 eV. An insulator that is grown on a sheet may meet it quite differently, and its screening of the sheet's gap isn't included.", "A stack has a gap if r²SCAN gives it over 0.3 eV at its one k-point. The others are averaged in, and the mean is unsound if they are the majority.", "By our own rule, a cell is partly crystallised if its cations' strongest Bragg peak is over half a perfect crystal's. Glassy ones have 0.15 to 0.4 of it, and some lie between.", "The hybrid's gaps of these glasses can miss those of real films by about 2 eV either way. Silica's is 9.9 eV against a measured 8.9 (Afanas'ev and Stesmans, 2000).", "The quick quench leaves defects in some films, such as molecules of water, or silicon with under four anions."], "this_stack": {"electron_barrier_ev": -0.901, "hole_barrier_ev": 4.937, "r2scan_gap_at_one_k_point_ev": 0.316}, "mean_of_all_stacks": {"electron_barrier_ev": -0.098, "hole_barrier_ev": 4.133, "percent_with_a_gap": 100.0}, "partly_crystallised": false, "strongest_bragg_peak_of_the_cations": 0.228, "closest_pair_across_without_hydrogen": {"atoms": "Se–O", "angstrom": 2.93}, "hydrogens_on_no_anion": 0, "oxygens_with_two_or_more_hydrogens": 1, "quench_ps": 14.1, "structure_from_learned_potential": {"lattice_angstrom": [[11.424, 0.0, 0.0], [-5.712, 9.894, 0.0], [0.0, 0.0, 26.911]], "sites_fractional": [["W", 0.1674, 0.6582, 0.0594], ["Se", 0.8347, 0.3245, 0.9972], ["Se", 0.8336, 0.3251, 0.1213], ["W", 0.335, 0.9921, 0.0596], ["Se", 0.0021, 0.6585, 0.9973], ["Se", 0.0009, 0.6575, 0.1213], ["W", 0.1678, 0.1582, 0.0595], ["Se", 0.8352, 0.8248, 0.9979], ["Se", 0.8341, 0.8248, 0.1212], ["W", 0.3352, 0.4921, 0.0591], ["Se", 0.0007, 0.1577, 0.9976], ["Se", 0.0013, 0.1575, 0.1215], ["W", 0.5015, 0.8254, 0.0593], ["Se", 0.1657, 0.4892, 0.9986], ["Se", 0.168, 0.4913, 0.1211], ["W", 0.5021, 0.3253, 0.059], ["Se", 0.168, 0.9914, 0.9977], ["Se", 0.1674, 0.9909, 0.1209], ["W", 0.668, 0.6583, 0.0592], ["Se", 0.3344, 0.3245, 0.9979], ["Se", 0.3359, 0.3264, 0.1202], ["W", 0.8345, 0.9914, 0.0594], ["Se", 0.5012, 0.6589, 0.9973], ["Se", 0.5013, 0.6586, 0.1211], ["W", 0.6677, 0.1585, 0.0593], ["Se", 0.3347, 0.8257, 0.9982], ["Se", 0.3345, 0.8247, 0.1212], ["W", 0.8347, 0.4917, 0.0591], ["Se", 0.5013, 0.1578, 0.9974], ["Se", 0.5013, 0.1592, 0.1212], ["W", 0.0008, 0.8238, 0.0595], ["Se", 0.6685, 0.4921, 0.9971], ["Se", 0.6679, 0.4918, 0.1209], ["W", 0.9995, 0.3231, 0.0599], ["Se", 0.6681, 0.9918, 0.9976], ["Se", 0.6679, 0.9919, 0.1211], ["Nb", 0.8219, 0.7018, 0.5217], ["O", 0.8238, 0.5214, 0.6797], ["O", 0.3862, 0.6264, 0.4776], ["Nb", 0.5338, 0.1248, 0.4004], ["O", 0.4322, 0.0836, 0.7215], ["O", 0.8399, 0.3551, 0.4539], ["O", 0.1564, 0.3593, 0.737], ["O", 0.3836, 0.8531, 0.6652], ["Al", 0.3988, 0.1598, 0.6701], ["Al", 0.4365, 0.362, 0.4456], ["O", 0.3289, 0.2476, 0.5846], ["O", 0.9602, 0.3988, 0.7921], ["Al", 0.0145, 0.4482, 0.4468], ["Nb", 0.4409, 0.4205, 0.5609], ["O", 0.3226, 0.2649, 0.3967], ["O", 0.0604, 0.0315, 0.6158], ["O", 0.4241, 0.7003, 0.2784], ["O", 0.1822, 0.7659, 0.8458], ["Nb", 0.2086, 0.7875, 0.4186], ["O", 0.9286, 0.8195, 0.4738], ["Nb", 0.0998, 0.2207, 0.4785], ["Nb", 0.8788, 0.9459, 0.6332], ["O", 0.5018, 0.7371, 0.3835], ["O", 0.5509, 0.2876, 0.4305], ["O", 0.1429, 0.5997, 0.5942], ["O", 0.6592, 0.0652, 0.3857], ["O", 0.3546, 0.1895, 0.8875], ["O", 0.6777, 0.8679, 0.2925], ["O", 0.6486, 0.082, 0.6703], ["O", 0.0618, 0.6523, 0.7694], ["O", 0.1626, 0.1013, 0.3157], ["Nb", 0.7994, 0.0245, 0.7583], ["O", 0.8012, 0.5411, 0.4943], ["O", 0.8484, 0.0734, 0.5996], ["O", 0.2783, 0.6539, 0.9118], ["Nb", 0.6657, 0.178, 0.6136], ["O", 0.4, 0.9631, 0.4349], ["O", 0.6647, 0.2698, 0.3422], ["O", 0.3286, 0.2605, 0.6886], ["O", 0.9531, 0.0117, 0.2556], ["O", 0.2694, 0.7738, 0.4852], ["O", 0.0623, 0.3691, 0.8713], ["O", 0.9048, 0.7974, 0.6716], ["Nb", 0.2193, 0.0906, 0.3767], ["Nb", 0.9719, 0.5271, 0.6315], ["O", 0.1087, 0.5074, 0.5022], ["O", 0.6763, 0.7641, 0.6472], ["O", 0.7187, 0.3333, 0.7627], ["Nb", 0.9973, 0.6907, 0.8355], ["O", 0.1395, 0.9006, 0.4058], ["O", 0.9587, 0.8212, 0.8572], ["Nb", 0.7143, 0.0201, 0.4475], ["Nb", 0.2388, 0.8182, 0.6212], ["O", 0.1349, 0.8557, 0.5683], ["Al", 0.915, 0.3777, 0.8586], ["O", 0.0544, 0.2726, 0.5359], ["O", 0.652, 0.0639, 0.7728], ["O", 0.288, 0.334, 0.4829], ["O", 0.0724, 0.609, 0.4191], ["O", 0.7987, 0.9357, 0.8999], ["Al", 0.6532, 0.1993, 0.8087], ["O", 0.8372, 0.7945, 0.5824], ["O", 0.8776, 0.0179, 0.6966], ["O", 0.3578, 0.8053, 0.5656], ["O", 0.2299, 0.5464, 0.8114], ["O", 0.6013, 0.8603, 0.7206], ["Nb", 0.7727, 0.6437, 0.6452], ["O", 0.065, 0.0768, 0.4212], ["O", 0.3786, 0.5554, 0.6754], ["O", 0.5527, 0.2377, 0.6362], ["O", 0.748, 0.8736, 0.4268], ["O", 0.2824, 0.7795, 0.3566], ["O", 0.1143, 0.3071, 0.6341], ["O", 0.3658, 0.8249, 0.7652], ["O", 0.9299, 0.537, 0.8744], ["O", 0.9041, 0.8633, 0.3563], ["Al", 0.1164, 0.1575, 0.2608], ["O", 0.4828, 0.1315, 0.8262], ["O", 0.2304, 0.1927, 0.2145], ["O", 0.5118, 0.3994, 0.8093], ["O", 0.5268, 0.3917, 0.5055], ["O", 0.065, 0.3312, 0.4233], ["O", 0.3855, 0.0861, 0.3597], ["O", 0.9921, 0.4559, 0.6931], ["O", 0.5844, 0.5132, 0.6025], ["O", 0.6119, 0.1235, 0.4733], ["Nb", 0.5507, 0.6929, 0.4468], ["O", 0.5267, 0.5312, 0.4235], ["O", 0.7912, 0.885, 0.7948], ["Nb", 0.8876, 0.476, 0.7459], ["Nb", 0.2445, 0.3648, 0.6823], ["Nb", 0.4874, 0.9551, 0.7218], ["O", 0.9389, 0.1679, 0.7871], ["Nb", 0.1973, 0.0422, 0.5687], ["Al", 0.0882, 0.3428, 0.7993], ["O", 0.8802, 0.3276, 0.6085], ["Nb", 0.2661, 0.6199, 0.5333], ["O", 0.6885, 0.6621, 0.85], ["O", 0.6918, 0.3034, 0.5505], ["Nb", 0.6421, 0.5729, 0.7906], ["O", 0.658, 0.6825, 0.5043], ["Al", 0.9756, 0.2452, 0.5938], ["O", 0.2918, 0.0141, 0.6326], ["Nb", 0.3522, 0.3266, 0.8512], ["O", 0.3432, 0.4522, 0.8909], ["O", 0.1163, 0.0784, 0.516], ["O", 0.1987, 0.2699, 0.8172], ["O", 0.9091, 0.1184, 0.3488], ["O", 0.5699, 0.0407, 0.5678], ["Nb", 0.8539, 0.9587, 0.3133], ["Nb", 0.3565, 0.6675, 0.3386], ["O", 0.2243, 0.4888, 0.3485], ["Al", 0.9228, 0.9063, 0.4204], ["Nb", 0.5497, 0.6838, 0.7011], ["Al", 0.23, 0.5128, 0.8761], ["Al", 0.2259, 0.6927, 0.794], ["O", 0.8692, 0.5919, 0.5928], ["Al", 0.8134, 0.8376, 0.8551], ["O", 0.355, 0.0497, 0.526], ["O", 0.5704, 0.8805, 0.4844], ["Nb", 0.6946, 0.3496, 0.488], ["O", 0.5221, 0.6331, 0.7709], ["O", 0.3445, 0.5202, 0.5638], ["O", 0.9286, 0.3774, 0.3384], ["O", 0.7546, 0.2449, 0.8605], ["O", 0.0938, 0.7153, 0.6608], ["Nb", 0.0433, 0.3197, 0.3447], ["Nb", 0.4415, 0.957, 0.5111], ["O", 0.0913, 0.2874, 0.2816], ["O", 0.6559, 0.5914, 0.7104], ["O", 0.8295, 0.5984, 0.7841], ["O", 0.8787, 0.1117, 0.4741], ["H", 0.5809, 0.804, 0.2835], ["H", 0.6503, 0.3444, 0.3354], ["H", 0.7651, 0.3062, 0.3406], ["H", 0.2433, 0.1216, 0.2019], ["H", 0.7897, 0.012, 0.8907], ["H", 0.2532, 0.7166, 0.8981], ["H", 0.4198, 0.0925, 0.7991], ["H", 0.4064, 0.1518, 0.8669]]}, "structure_after_r2scan": {"lattice_angstrom": [[11.424, 0.0, 0.0], [-5.712, 9.894, 0.0], [0.0, 0.0, 26.911]], "sites_fractional": [["W", 0.2096, 0.6658, 0.0617], ["Se", 0.8765, 0.332, 0.9995], ["Se", 0.8759, 0.333, 0.1237], ["W", 0.3771, 0.9996, 0.062], ["Se", 0.0439, 0.6662, 0.9993], ["Se", 0.0426, 0.6651, 0.1237], ["W", 0.2096, 0.1663, 0.0617], ["Se", 0.8766, 0.8323, 0.9994], ["Se", 0.8754, 0.8318, 0.1236], ["W", 0.3772, 0.4997, 0.0616], ["Se", 0.0428, 0.1653, 0.9993], ["Se", 0.0424, 0.1647, 0.1239], ["W", 0.5426, 0.8323, 0.0618], ["Se", 0.208, 0.4965, 0.0008], ["Se", 0.2098, 0.4986, 0.1238], ["W", 0.5435, 0.3325, 0.0611], ["Se", 0.2096, 0.9986, 0.0], ["Se", 0.2093, 0.9986, 0.1234], ["W", 0.7092, 0.6659, 0.0612], ["Se", 0.3764, 0.3327, 0.9997], ["Se", 0.3782, 0.334, 0.1231], ["W", 0.8763, 0.9989, 0.0615], ["Se", 0.5425, 0.6665, 0.999], ["Se", 0.5433, 0.6659, 0.1237], ["W", 0.7091, 0.1663, 0.0619], ["Se", 0.3765, 0.8334, 0.0], ["Se", 0.3762, 0.8321, 0.124], ["W", 0.8768, 0.4995, 0.0613], ["Se", 0.5427, 0.1651, 0.9993], ["Se", 0.5431, 0.1668, 0.1239], ["W", 0.0421, 0.8313, 0.0617], ["Se", 0.71, 0.4995, 0.999], ["Se", 0.7099, 0.4994, 0.1231], ["W", 0.0419, 0.3306, 0.0621], ["Se", 0.7089, 0.9998, 0.0002], ["Se", 0.7098, 0.9993, 0.1238], ["Nb", 0.8186, 0.6981, 0.5226], ["O", 0.8141, 0.5201, 0.6777], ["O", 0.3862, 0.6267, 0.4818], ["Nb", 0.5234, 0.124, 0.3981], ["O", 0.4185, 0.0803, 0.7185], ["O", 0.8322, 0.3524, 0.4526], ["O", 0.1417, 0.3538, 0.7353], ["O", 0.3718, 0.8497, 0.6643], ["Al", 0.389, 0.1605, 0.6676], ["Al", 0.4293, 0.3623, 0.4471], ["O", 0.3191, 0.2445, 0.5844], ["O", 0.9459, 0.3946, 0.7898], ["Al", 0.0065, 0.4467, 0.4446], ["Nb", 0.4276, 0.4172, 0.5601], ["O", 0.3102, 0.26, 0.4008], ["O", 0.0464, 0.0254, 0.6154], ["O", 0.4213, 0.6998, 0.2789], ["O", 0.1707, 0.7646, 0.8439], ["Nb", 0.2012, 0.7858, 0.4169], ["O", 0.923, 0.8183, 0.4747], ["Nb", 0.094, 0.2235, 0.4775], ["Nb", 0.8619, 0.9421, 0.6328], ["O", 0.4907, 0.7323, 0.385], ["O", 0.5404, 0.2845, 0.4302], ["O", 0.1318, 0.5971, 0.5929], ["O", 0.647, 0.0616, 0.3844], ["O", 0.3115, 0.1682, 0.8916], ["O", 0.6728, 0.8679, 0.2959], ["O", 0.6352, 0.0794, 0.6689], ["O", 0.0501, 0.6486, 0.7683], ["O", 0.1487, 0.1124, 0.3187], ["Nb", 0.7856, 0.0229, 0.7582], ["O", 0.7934, 0.5389, 0.4924], ["O", 0.8359, 0.0706, 0.5983], ["O", 0.272, 0.6531, 0.9086], ["Nb", 0.6556, 0.1761, 0.6125], ["O", 0.3911, 0.9632, 0.4332], ["O", 0.6577, 0.2696, 0.341], ["O", 0.3178, 0.2595, 0.6869], ["O", 0.9469, 0.0108, 0.2559], ["O", 0.2647, 0.7701, 0.4829], ["O", 0.0487, 0.3657, 0.8686], ["O", 0.8948, 0.7934, 0.6713], ["Nb", 0.2074, 0.0896, 0.3773], ["Nb", 0.9618, 0.5256, 0.6308], ["O", 0.1015, 0.5064, 0.5001], ["O", 0.6673, 0.7659, 0.6474], ["O", 0.7043, 0.3345, 0.7603], ["Nb", 0.9866, 0.6912, 0.8344], ["O", 0.1332, 0.9012, 0.4056], ["O", 0.9481, 0.8224, 0.8544], ["Nb", 0.707, 0.021, 0.4461], ["Nb", 0.2306, 0.8169, 0.6201], ["O", 0.1211, 0.8521, 0.5673], ["Al", 0.9007, 0.3742, 0.8578], ["O", 0.0412, 0.2706, 0.5342], ["O", 0.6374, 0.0642, 0.7712], ["O", 0.2835, 0.3388, 0.4858], ["O", 0.0644, 0.608, 0.4175], ["O", 0.7924, 0.9333, 0.9003], ["Al", 0.6349, 0.2005, 0.8067], ["O", 0.8238, 0.7921, 0.5825], ["O", 0.8628, 0.0137, 0.6959], ["O", 0.3465, 0.8033, 0.5644], ["O", 0.2161, 0.5396, 0.8097], ["O", 0.5888, 0.8598, 0.7192], ["Nb", 0.7612, 0.6429, 0.6447], ["O", 0.0543, 0.0752, 0.423], ["O", 0.3659, 0.5524, 0.6753], ["O", 0.5438, 0.2381, 0.6342], ["O", 0.7387, 0.8701, 0.4272], ["O", 0.2757, 0.7774, 0.3557], ["O", 0.1011, 0.3017, 0.6327], ["O", 0.3528, 0.8208, 0.7642], ["O", 0.9179, 0.5352, 0.8714], ["O", 0.901, 0.8651, 0.3575], ["Al", 0.1083, 0.1595, 0.259], ["O", 0.4643, 0.1388, 0.8209], ["O", 0.2394, 0.1986, 0.2209], ["O", 0.4977, 0.3992, 0.8105], ["O", 0.5199, 0.3888, 0.506], ["O", 0.0609, 0.3309, 0.4233], ["O", 0.3757, 0.0882, 0.3581], ["O", 0.982, 0.4553, 0.6913], ["O", 0.5708, 0.5122, 0.6019], ["O", 0.6035, 0.1219, 0.4715], ["Nb", 0.5471, 0.6932, 0.4478], ["O", 0.5194, 0.5302, 0.4244], ["O", 0.7751, 0.8835, 0.7946], ["Nb", 0.876, 0.4756, 0.7455], ["Nb", 0.2317, 0.3617, 0.6809], ["Nb", 0.4746, 0.9535, 0.7223], ["O", 0.9264, 0.1658, 0.7856], ["Nb", 0.1828, 0.0382, 0.5689], ["Al", 0.0783, 0.3425, 0.7985], ["O", 0.8685, 0.3243, 0.6075], ["Nb", 0.2563, 0.6163, 0.5331], ["O", 0.6779, 0.6595, 0.8487], ["O", 0.6833, 0.2999, 0.5487], ["Nb", 0.6303, 0.569, 0.7905], ["O", 0.6555, 0.6813, 0.5045], ["Al", 0.9634, 0.2423, 0.5926], ["O", 0.2832, 0.0126, 0.6306], ["Nb", 0.3352, 0.3138, 0.8521], ["O", 0.3279, 0.4429, 0.8889], ["O", 0.109, 0.0805, 0.516], ["O", 0.1886, 0.2678, 0.815], ["O", 0.9005, 0.1175, 0.3502], ["O", 0.5589, 0.0385, 0.5663], ["Nb", 0.8505, 0.9598, 0.3139], ["Nb", 0.3503, 0.6647, 0.3381], ["O", 0.2191, 0.4846, 0.3478], ["Al", 0.9136, 0.9041, 0.4216], ["Nb", 0.5366, 0.6816, 0.7013], ["Al", 0.217, 0.508, 0.8756], ["Al", 0.2135, 0.6877, 0.794], ["O", 0.857, 0.5911, 0.591], ["Al", 0.8021, 0.8364, 0.855], ["O", 0.3414, 0.0429, 0.5245], ["O", 0.5627, 0.8807, 0.4831], ["Nb", 0.6861, 0.3471, 0.4865], ["O", 0.5134, 0.635, 0.7702], ["O", 0.3274, 0.5133, 0.566], ["O", 0.924, 0.3791, 0.3406], ["O", 0.7385, 0.2453, 0.8573], ["O", 0.0829, 0.7135, 0.659], ["Nb", 0.0366, 0.318, 0.343], ["Nb", 0.4327, 0.9558, 0.5095], ["O", 0.0741, 0.2855, 0.2791], ["O", 0.642, 0.5885, 0.709], ["O", 0.8186, 0.5979, 0.7824], ["O", 0.8711, 0.1096, 0.473], ["H", 0.5787, 0.805, 0.284], ["H", 0.6389, 0.3353, 0.3264], ["H", 0.7581, 0.3072, 0.34], ["H", 0.2483, 0.133, 0.2015], ["H", 0.7492, 0.9866, 0.898], ["H", 0.2474, 0.7191, 0.8991], ["H", 0.4067, 0.1081, 0.792], ["H", 0.3572, 0.1225, 0.8772]]}, "definitions": "The barrier for holes is the channel's valence edge less the insulator's, and that for electrons is the insulator's conduction edge less the channel's. By our own rule, the glass's valence edge passes over one filled level for every 20 anions, which in oxides usually puts it 0.2 to 0.7 eV under the highest, and with nitrogen can put it further. Its conduction edge passes over up to as many empty levels that are spread over fewer than ten atoms.", "run_times": ["r²SCAN and HSE06 on the channel in our DFT code, 2 runs (3 to 12 atoms): 24 to 45 s each on 16 vCPUs (AMD EPYC, Intel Xeon).", "melt, quench and vibrations of the glass with PET-MAD, 6 runs (96 atoms): 1,932 to 2,363 s each on 4 vCPUs (AMD EPYC).", "r²SCAN relaxation of the glass in our DFT code, 6 runs (96 atoms): 235 to 810 s each on 16 vCPUs (AMD EPYC, Intel Xeon).", "levels of the glass in our DFT code, once with HSE06 and twice with dielectric-dependent PBE0, 6 runs (96 atoms): 204 to 432 s each on 16 vCPUs (AMD EPYC, Intel Xeon).", "melt and quench of the film with PET-MAD, 16 runs (140 atoms): 1,590 to 2,674 s each on 4 vCPUs (AMD EPYC).", "relaxation of the sheet on the film with PET-MAD and D3, 16 runs (176 atoms): 447 to 1,049 s each on 4 vCPUs (AMD EPYC).", "r²SCAN+rVV10 relaxation of the stack in our DFT code, 16 runs (176 atoms): 77 to 198 s each on 16 vCPUs (AMD EPYC, Intel Xeon)."]}